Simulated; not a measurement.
{"formula": "Cs2BeHfS4", "space_group": "Fddd", "property": "Bader charges", "method": {"name": "r²SCAN+rVV10, with Bader's analysis of the density", "program": "our DFT code", "known_error": "In our tests on over 100 crystals, our DFT code's and VASP's mean charges of an element differed by 0.01 e in the median, and by about 0.3 e at most, in perchlorates, where our DFT code's match a calculation with all the electrons."}, "notes": ["A Bader charge is not an oxidation state: in a salt it's usually smaller, and in an alloy it also counts how the atoms share the space.", "Our own script averages the atoms' charges, and gives any maximum of the density on a bond between two like atoms of a non-metal or metalloid to those atoms.", "The values leave out spin–orbit coupling.", "The remaining notes are on the crystal's structure and ground state.", "The gap in r²SCAN+rVV10 is typically 20 to 30% too narrow, by our tests."], "values": {"mean_charges_e": {"Cs": 0.83, "Be": 1.66, "Hf": 2.05, "S": -1.34}, "mean_basin_volumes_Å3": {"Cs": 39.6, "Be": 2.1, "Hf": 14.4, "S": 37.1}}, "structure": {"origin_choice": 2, "cell": {"a": 5.661, "b": 13.914, "c": 24.891}, "sites": [["Cs", "16g", 0.125, 0.125, 0.449], ["Be", "8a", 0.125, 0.125, 0.125], ["Hf", "8b", 0.125, 0.125, 0.625], ["S", "32h", 0.099, 0.2849, 0.325]], "relaxed_in": "r²SCAN+rVV10", "starting_structure": "a calculated one from the Alexandria database"}, "ground_state": {"method": "r²SCAN+rVV10", "program": "our DFT code", "energy_above_hull_meV_per_atom": 85, "magnetic_order": "none"}, "run_times": {"this_property": ["Our DFT code, r²SCAN+rVV10 single point with Bader charges (16 atoms, 80 k-points): 21 s on 16 vCPUs (Intel Xeon)."]}}